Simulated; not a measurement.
{"formula": "KYF4", "space_group": "P3_1", "property": "orbital make-up of the electronic states", "method": {"name": "r²SCAN, with Löwdin's projections of the states", "program": "our DFT code", "known_error": "In our tests on 61 crystals, our DFT code and VASP agreed within 0.05 eV on a centre and 1 point on a share nine times in ten, but another choice of orbitals often changes a share by 10 to 60% of itself, and typically moves a centre by 0.1 eV, or by 0.3 for an early metal's d and 0.7 for a metal's p."}, "notes": ["Our DFT code projects the states on free atoms' orbitals, made orthogonal by Löwdin's method, and our own script averages over energy, so counts and shares are approximate.", "A shell's centre is the mean energy of the middle 80% of its filled states, over all its element's atoms, and its marks are the means around their 10% and 90% points. Its count includes its share of the bonds, so a formally empty shell has one too.", "What a shell has below the lowest energy that is counted, as in the 2s bands of N, O and F, is left out, so its count can be short.", "Energies are from the valence-band top, and states are counted down to −12 eV, or −17 for K 3p. A shell may have gaps between its marks, so its centre is a mean and needn't be a level. Weight in a distant band can pull a mark far out, and the centre too.", "The shares of the highest filled and the lowest empty state are means over any states that are degenerate with them. Those within 0.3 eV can differ, since a flatter band nearby can outweigh that state.", "The d shell of Y is wide enough to take in part of the neighbours' states, so its weight in the filled states can be too high.", "The remaining notes are on the crystal's structure and ground state.", "The gap of a halide in r²SCAN is typically 25 to 35% too narrow, by our tests."], "caution": "Some of these results are doubtful; see the notes after them.", "structure": {"cell": {"a": 8.137, "c": 10.139}, "sites": [["K", "3a", -0.0011, 0.1665, 0], ["K", "3a", 0.5002, 0.1535, 0.9708], ["Y", "3a", 0.1534, 0.4966, 0.6439], ["Y", "3a", 0.3404, 0.3083, 0.3141], ["F", "3a", 0.0086, 0.6164, 0.7617], ["F", "3a", 0.0465, 0.1849, 0.2573], ["F", "3a", 0.0824, 0.7341, 0.1896], ["F", "3a", 0.136, 0.6428, 0.4587], ["F", "3a", 0.2165, 0.6179, 0.9741], ["F", "3a", 0.2279, 0.0172, 0.4113], ["F", "3a", 0.4595, 0.1396, 0.2243], ["F", "3a", 0.5301, 0.1594, 0.7165]], "relaxed_in": "r²SCAN", "starting_structure": "a calculated one from the Materials Cloud three-dimensional crystals database, as copied in the data set Massive Atomic Diversity"}, "values": {"filled_shells": {"K 3p": {"electrons_per_atom": 6.0, "centre_eV": -8.94, "lower_mark_eV": -9.1, "upper_mark_eV": -8.8}, "Y 4d": {"electrons_per_atom": 1.0, "centre_eV": -1.85, "lower_mark_eV": -2.5, "upper_mark_eV": -0.9}, "F 2p": {"electrons_per_atom": 5.6, "centre_eV": -1.04, "lower_mark_eV": -2.2, "upper_mark_eV": -0.2}}, "shares_within_0.3_eV_of_the_valence_band_top_percent": {"F 2p": 98, "Y 4d": 1, "the rest": 2}, "shares_within_0.3_eV_of_the_conduction_band_bottom_percent": {"Y 4d": 6, "F 2p": 1, "the rest": 93}, "shares_of_the_highest_filled_state_percent": {"F 2p": 99, "the rest": 1}, "shares_of_the_lowest_empty_state_percent": {"Y 4d": 4, "the rest": 96}}, "ground_state": {"method": "r²SCAN", "program": "our DFT code", "energy_above_hull_meV_per_atom": 14, "magnetic_order": "none"}, "notes_on_the_results": {"notes": ["The highest energy at which K 3p holds most of the states is −8.74 eV, and the next band begins 6.05 eV above that.", "The rest of the states lies in shells that aren't named, such as most elements' outer s, or in no orbital, as between the atoms. At the conduction-band bottom it is so large that the named shells are a poor description. Most metals' empty p shells aren't projected on, so their neighbours' counts and shares take in part of that weight.", "The remaining notes are on the crystal's structure and ground state.", "The crystal lies 14 meV per atom above another structure of this formula, one built by analogy with a form of KGdF₄, in space group Pnma."]}, "run_times": {"this_property": ["Our DFT code, r²SCAN single point with density of states (36 atoms, 48 k-points, 384-point k-mesh for the density of states): 2.0 min on 16 vCPUs (AMD EPYC)."]}}